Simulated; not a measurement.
{"formula": "Zn4SeS3", "space_group": "R3m", "property": "point defect", "of": {"defect": "N on S's site", "site": ["S", "3a", 0, 0, 0.558]}, "method": {"name": "r²SCAN supercell at one k-point, searched from several starting structures in PBEsol, corrected for its size, and set against HSE06's band edges", "program": "VASP 6.6.1, with our DFT code for the band edges and the permittivity, and pydefect 0.10.1 for the correction", "known_error": "Twenty-four acceptors' levels were 0.26 eV from measured ones on average, and mostly too deep; formation energies were 0.5 eV off for Schottky and Frenkel pairs, nearly all in halides, and a like calculation of neutral oxygen vacancies was 0.8 eV off."}, "notes": ["N₂ is taken as no richer than at 1000 K and 1 bar, and all else is at 0 K.", "The remaining notes are on the crystal's structure and ground state.", "The gap in r²SCAN is typically 20 to 30% too narrow, by our tests."], "caution": "Some of these results are doubtful; see the notes after them.", "values": {"host_band_gap_eV": 2.72, "stable_charges": [0, -1], "transition_levels": [{"charges": "0/-1", "above_valence_band_eV": 0.13, "below_conduction_band_eV": 2.59, "kind": "shallow acceptor"}], "formation_energy_with_fermi_level_at_valence_band_top_eV": {"+1": 3.27, "0": 2.64, "-1": 2.77}, "formation_energy_with_fermi_level_in_mid_gap_eV": 1.41, "growth_for_these_energies": {"favours_the_defect": "most", "chemical_potentials_from_elements_at_0_K_eV": {"N": -1.03, "S": -1.96}, "in_equilibrium_with": ["the phases into which the crystal would decompose, in its place", "N₂ gas at 1000 K and 1 bar", "elemental Zn", "solid ZnSe from the Materials Project"]}}, "structure": {"cell": {"a": 3.859, "c": 37.837}, "sites": [["Zn", "3a", 0, 0, 0], ["Zn", "3a", 0, 0, 0.2445], ["Zn", "3a", 0, 0, 0.4963], ["Zn", "3a", 0, 0, 0.748], ["Se", "3a", 0, 0, 0.3092], ["S", "3a", 0, 0, 0.0615], ["S", "3a", 0, 0, 0.558], ["S", "3a", 0, 0, 0.8097]], "relaxed_in": "r²SCAN", "starting_structure": "a calculated one from the Alexandria database"}, "ground_state": {"method": "r²SCAN", "program": "our DFT code", "energy_above_hull_meV_per_atom": 10, "magnetic_order": "none"}, "notes_on_the_results": {"notes": ["Charges from +1 to −1 were calculated, in a supercell of 56 atoms whose images lie 10.2 Å apart. There, at one mean-value k-point, away from Γ, VASP relaxed ten defect structures with PBEsol, and then, with r²SCAN, the best at each charge that the defect held. A relaxation stops, often at its first step in the second functional, once it is predicted to gain under 4 meV more in the first or 8 meV in the second, and that gain is counted. One that runs out of steps may have up to 50 meV left. The size correction (after Kumagai and Oba) uses a static permittivity of 8.8. Of three sites it is on the one that is lowest at a charge of −1, by 0.00 and 0.03 eV in PBEsol. Its other charges were started only there, and on another site its levels may differ.", "Aligned by the mean electrostatic potential, HSE06's valence-band top lies 0.37 eV below r²SCAN's, and its conduction-band bottom 0.20 eV above r²SCAN's, whose gap is 2.14 eV with the supercell's settings. Unless it is said below, a deep level stays put while those edges move, so its depth changes by that edge's shift.", "The level (0/−1) is shallow: no deeper state of its hole was found by a search that began in PBEsol, and a hydrogen-like model with a calculated band mass of 0.75 free-electron masses binds it by roughly 0.13 eV. No positive state was found to be stable in the gap (though the crossing (+1/−1) lies only 0.25 eV inside the valence band).", "At a charge of −1, it has 4 Zn at 1.97 Å, where S had 4 Zn at 2.35 Å.", "At a charge of +1 it or the atoms near it can rearrange, but the best such structure that was found misses being stable by 0.63 eV where it comes nearest: it has 1 S at 1.83 Å and 3 Zn at 2.01 to 2.05 Å, where S had 4 Zn at 2.35 Å (of which 1 Zn is now 4.07 Å away), and lies 1.2 Å off the site, and one S atom has moved 1.0 Å towards the defect's site.", "These energies put the crystal 10 meV per atom above its competing phases of other formulas, which is within the functional's error, so it is taken as level with them, which narrows the chemical potentials' range or fixes them.", "Only the nearest neighbours are listed, so longer bonds may be left out. HSE06 often makes so wide a gap too narrow, by a few tenths of an eV or, in the widest, by over 2 eV, so levels may lie further from one edge or both than is given, and one just inside the true gap may be missed. The edges' error also passes into the formation energies of charged states, and of those with a shallow or localised carrier."]}, "run_times": {"this_property": ["Our DFT code, r²SCAN single point (8 atoms, 100 k-points): 6 s on 4 vCPUs (AMD EPYC).", "Our DFT code, HSE06 single point (8 atoms, 100 k-points): 10 min on 16 vCPUs (AMD EPYC).", "Our DFT code, r²SCAN single point with band energies (8 atoms, 128 k-points, bands at 4 k-points): 7 s on 4 vCPUs (Intel Xeon 6975P-C).", "Our DFT code, r²SCAN DFPT Γ-point phonons, permittivity and Born charges with their ground state (8 atoms, 98 k-points, 392-point k-mesh for the density and further k-points of its own for the field's response): 34 s on 16 vCPUs (AMD EPYC).", "pydefect, finite-size charge corrections, 9 runs: 3 to 4 s each on 4 vCPUs (AMD EPYC), summing to 29 s.", "Its runs, timed or not, include those on the perfect crystal, and any on an element, but not those behind its hull of competing phases."]}}